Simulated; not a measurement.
{"material": "amorphous Ta₀.₈Hf₀.₂O₂.₄ on GaN", "family": "amorphous insulators on GaN and silicon carbide", "design": {"channel": "GaN", "host": "Ta", "guest": "Hf", "share": 0.2, "nitrogen": 0}, "what": "one periodic stack of amorphous Ta₀.₈Hf₀.₂O₂.₄ and GaN(0001), with two interfaces", "formula": "Ga120Hf6Ta24H18N120O81", "method": "Quenched from the melt with the learned potential PET-MAD, and partly relaxed in r²SCAN with the channel's inner planes held. The barriers use this stack's line-up, HSE06 edges for the channel, and dielectric-dependent PBE0 edges for the vibrating glass. The channel is two mirrored halves, whose backs are capped with hydrogen and face each other across a gap.", "check_against_measurements": {"summary": "Barriers for holes were compared with 18 photoemission values from three groups, mostly of simple oxides on GaN. A change of insulator within one group's values was 0.63 eV off, against 1.03 eV for predicting no change, but among the metal oxides alone it was hardly better than predicting no change. Barriers for electrons failed the same check (1.6 eV off, no better than no change), and oxynitrides, the interface's own dipole and the other properties are unchecked.", "properties": {"barrier for holes": {"bar": "missed, with an error in a change of 0.63 eV, where 0.5 was allowed and predicting no change gives 1.03", "least_change_taken_as_resolved": "0.65 eV"}}, "failed": {"barrier for electrons": "an error in a change of 1.63 eV, against a bar of 0.50 and 1.60 for predicting no change"}}, "known_limit": "Against 12 measured cases on GaN and SiC, ten of this method's conduction edges were within about 0.8 eV, as often high as low. MgO's was about 3 eV too low, and that of an oxide of Al and Ti 1.5 eV too high. So a change in the barrier for electrons between insulators was no better than predicting none.", "caveats": ["By our own rule, a cell is partly crystallised if its cations' strongest Bragg peak is over half a perfect crystal's. Glassy ones have 0.15 to 0.4 of it, and some lie between.", "The hybrid's gaps of these glasses can miss those of real films by about 2 eV either way. Silica's is 9.9 eV against a measured 8.9 (Afanas'ev and Stesmans, 2000), and MgO's barriers on GaN are 2.3 eV for holes and 0.1 for electrons, against a measured 1.2 and 2.8 (Supardan and colleagues, 2019)."], "against_photoemission": "This very pair wasn't compared. In the check's Ta₂O₅ on GaN, the insulator's conduction edge over the channel's valence edge is 0.78 eV above one group's measured value, and the barrier for holes is 0.44 eV above one group's measured value. This design may miss by another amount.", "quench_ps": 13.8, "partly_crystallised": false, "strongest_bragg_peak_of_the_cations": 0.348, "barriers_ev": {"electrons": 1.692, "holes": 0.909}, "r2scan_gap_at_one_k_point_ev": 2.383, "largest_force_left_ev_angstrom": 0.132, "structure_from_learned_potential": {"lattice_angstrom": [[9.567, 5.524, 0.0], [-9.567, 5.524, 0.0], [0.0, 0.0, 46.164]], "sites_fractional": [["Ga", 0.9922, 0.498, 0.6102], ["Ga", 0.1687, 0.8355, 0.6065], ["Ga", 0.0007, 0.0055, 0.6068], ["Ga", 0.1587, 0.3408, 0.6096], ["Ga", 0.3348, 0.6704, 0.6093], ["Ga", 0.3273, 0.1684, 0.6048], ["Ga", 0.5008, 0.507, 0.6082], ["Ga", 0.6672, 0.8369, 0.6079], ["Ga", 0.499, 0.0074, 0.6066], ["Ga", 0.6663, 0.3396, 0.6061], ["Ga", 0.832, 0.6709, 0.6055], ["Ga", 0.8314, 0.1703, 0.6079], ["N", 0.1632, 0.6627, 0.5952], ["N", 0.332, 0.0037, 0.5923], ["N", 0.1643, 0.1763, 0.5936], ["N", 0.3303, 0.5027, 0.5951], ["N", 0.4992, 0.839, 0.5944], ["N", 0.4975, 0.3378, 0.5939], ["N", 0.6665, 0.6711, 0.5928], ["N", 0.8327, 0.0038, 0.5942], ["N", 0.666, 0.1717, 0.5937], ["N", 0.8322, 0.5034, 0.5931], ["N", 0.0021, 0.8379, 0.594], ["N", 0.9944, 0.3365, 0.5934], ["Ga", 0.1659, 0.6648, 0.5524], ["Ga", 0.3334, 0.0002, 0.5507], ["Ga", 0.1661, 0.1687, 0.5514], ["Ga", 0.3324, 0.5, 0.5524], ["Ga", 0.4996, 0.8336, 0.5519], ["Ga", 0.5, 0.3347, 0.5514], ["Ga", 0.6663, 0.6671, 0.5512], ["Ga", 0.8329, 0.0004, 0.5518], ["Ga", 0.667, 0.1673, 0.5514], ["Ga", 0.8341, 0.5002, 0.5512], ["Ga", 0.0006, 0.8341, 0.5514], ["Ga", 0.9996, 0.3341, 0.5518], ["N", 0.0, 0.5, 0.5377], ["N", 0.1667, 0.8333, 0.5377], ["N", 0.0, 0.0, 0.5377], ["N", 0.1667, 0.3333, 0.5377], ["N", 0.3333, 0.6667, 0.5377], ["N", 0.3333, 0.1667, 0.5377], ["N", 0.5, 0.5, 0.5377], ["N", 0.6667, 0.8333, 0.5377], ["N", 0.5, 0.0, 0.5377], ["N", 0.6667, 0.3333, 0.5377], ["N", 0.8333, 0.6667, 0.5377], ["N", 0.8333, 0.1667, 0.5377], ["Ga", 0.0, 0.5, 0.4953], ["Ga", 0.1667, 0.8333, 0.4953], ["Ga", 0.0, 0.0, 0.4953], ["Ga", 0.1667, 0.3333, 0.4953], ["Ga", 0.3333, 0.6667, 0.4953], ["Ga", 0.3333, 0.1667, 0.4953], ["Ga", 0.5, 0.5, 0.4953], ["Ga", 0.6667, 0.8333, 0.4953], ["Ga", 0.5, 0.0, 0.4953], ["Ga", 0.6667, 0.3333, 0.4953], ["Ga", 0.8333, 0.6667, 0.4953], ["Ga", 0.8333, 0.1667, 0.4953], ["N", 0.1667, 0.6667, 0.4814], ["N", 0.3333, 1.0, 0.4814], ["N", 0.1667, 0.1667, 0.4814], ["N", 0.3333, 0.5, 0.4814], ["N", 0.5, 0.8333, 0.4814], ["N", 0.5, 0.3333, 0.4814], ["N", 0.6667, 0.6667, 0.4814], ["N", 0.8333, 1.0, 0.4814], ["N", 0.6667, 0.1667, 0.4814], ["N", 0.8333, 0.5, 0.4814], ["N", 0.0, 0.8333, 0.4814], ["N", 1.0, 0.3333, 0.4814], ["Ga", 0.1667, 0.6667, 0.439], ["Ga", 0.3333, 1.0, 0.439], ["Ga", 0.1667, 0.1667, 0.439], ["Ga", 0.3333, 0.5, 0.439], ["Ga", 0.5, 0.8333, 0.439], ["Ga", 0.5, 0.3333, 0.439], ["Ga", 0.6667, 0.6667, 0.439], ["Ga", 0.8333, 1.0, 0.439], ["Ga", 0.6667, 0.1667, 0.439], ["Ga", 0.8333, 0.5, 0.439], ["Ga", 0.0, 0.8333, 0.439], ["Ga", 1.0, 0.3333, 0.439], ["N", 0.0, 0.5, 0.4251], ["N", 0.1667, 0.8333, 0.4251], ["N", 0.0, 0.0, 0.4251], ["N", 0.1667, 0.3333, 0.4251], ["N", 0.3333, 0.6667, 0.4251], ["N", 0.3333, 0.1667, 0.4251], ["N", 0.5, 0.5, 0.4251], ["N", 0.6667, 0.8333, 0.4251], ["N", 0.5, 0.0, 0.4251], ["N", 0.6667, 0.3333, 0.4251], ["N", 0.8333, 0.6667, 0.4251], ["N", 0.8333, 0.1667, 0.4251], ["Ga", 0.0, 0.5, 0.3827], ["Ga", 0.1667, 0.8333, 0.3827], ["Ga", 0.0, 0.0, 0.3827], ["Ga", 0.1667, 0.3333, 0.3827], ["Ga", 0.3333, 0.6667, 0.3827], ["Ga", 0.3333, 0.1667, 0.3827], ["Ga", 0.5, 0.5, 0.3827], ["Ga", 0.6667, 0.8333, 0.3827], ["Ga", 0.5, 0.0, 0.3827], ["Ga", 0.6667, 0.3333, 0.3827], ["Ga", 0.8333, 0.6667, 0.3827], ["Ga", 0.8333, 0.1667, 0.3827], ["N", 0.1667, 0.6667, 0.3689], ["N", 0.3333, 1.0, 0.3689], ["N", 0.1667, 0.1667, 0.3689], ["N", 0.3333, 0.5, 0.3689], ["N", 0.5, 0.8333, 0.3689], ["N", 0.5, 0.3333, 0.3689], ["N", 0.6667, 0.6667, 0.3689], ["N", 0.8333, 1.0, 0.3689], ["N", 0.6667, 0.1667, 0.3689], ["N", 0.8333, 0.5, 0.3689], ["N", 0.0, 0.8333, 0.3689], ["N", 1.0, 0.3333, 0.3689], ["H", 0.3333, 1.0, 0.3468], ["H", 0.1667, 0.1667, 0.3468], ["H", 0.3333, 0.5, 0.3468], ["H", 0.5, 0.8333, 0.3468], ["H", 0.6667, 0.6667, 0.3468], ["H", 0.6667, 0.1667, 0.3468], ["H", 0.8333, 0.5, 0.3468], ["H", 0.0, 0.8333, 0.3468], ["H", 1.0, 0.3333, 0.3468], ["Ga", 0.9993, 0.5001, 0.0065], ["Ga", 0.1632, 0.8331, 0.9989], ["Ga", 0.999, 0.0042, 0.9993], ["Ga", 0.1749, 0.3362, 0.0003], ["Ga", 0.3353, 0.6652, 0.9998], ["Ga", 0.3292, 0.1613, 0.0007], ["Ga", 0.5042, 0.5042, 0.0022], ["Ga", 0.6712, 0.837, 0.9988], ["Ga", 0.5, 0.0011, 0.0015], ["Ga", 0.6583, 0.3279, 0.9971], ["Ga", 0.8362, 0.6693, 0.9975], ["Ga", 0.8315, 0.1688, 0.0028], ["N", 0.1672, 0.6677, 0.0134], ["N", 0.3289, 0.9952, 0.0151], ["N", 0.1653, 0.1667, 0.0145], ["N", 0.3356, 0.5019, 0.0155], ["N", 0.5013, 0.8325, 0.0132], ["N", 0.4971, 0.3314, 0.0134], ["N", 0.6745, 0.6721, 0.0138], ["N", 0.8347, 0.0034, 0.0149], ["N", 0.6657, 0.1708, 0.0146], ["N", 0.8286, 0.4965, 0.0121], ["N", 0.9993, 0.8361, 0.0129], ["N", 0.0052, 0.3358, 0.0138], ["Ga", 0.1688, 0.669, 0.0566], ["Ga", 0.3324, 0.9993, 0.0565], ["Ga", 0.1663, 0.1661, 0.0563], ["Ga", 0.3335, 0.5001, 0.0568], ["Ga", 0.5009, 0.8332, 0.0558], ["Ga", 0.4994, 0.3325, 0.0559], ["Ga", 0.6686, 0.6685, 0.0559], ["Ga", 0.8337, 0.9995, 0.0565], ["Ga", 0.666, 0.1677, 0.0565], ["Ga", 0.8303, 0.4994, 0.056], ["Ga", 0.0, 0.8341, 0.0554], ["Ga", 0.0013, 0.3324, 0.057], ["N", 0.0, 0.5, 0.0701], ["N", 0.1667, 0.8333, 0.0701], ["N", 0.0, 0.0, 0.0701], ["N", 0.1667, 0.3333, 0.0701], ["N", 0.3333, 0.6667, 0.0701], ["N", 0.3333, 0.1667, 0.0701], ["N", 0.5, 0.5, 0.0701], ["N", 0.6667, 0.8333, 0.0701], ["N", 0.5, 0.0, 0.0701], ["N", 0.6667, 0.3333, 0.0701], ["N", 0.8333, 0.6667, 0.0701], ["N", 0.8333, 0.1667, 0.0701], ["Ga", 0.0, 0.5, 0.1125], ["Ga", 0.1667, 0.8333, 0.1125], ["Ga", 0.0, 0.0, 0.1125], ["Ga", 0.1667, 0.3333, 0.1125], ["Ga", 0.3333, 0.6667, 0.1125], ["Ga", 0.3333, 0.1667, 0.1125], ["Ga", 0.5, 0.5, 0.1125], ["Ga", 0.6667, 0.8333, 0.1125], ["Ga", 0.5, 0.0, 0.1125], ["Ga", 0.6667, 0.3333, 0.1125], ["Ga", 0.8333, 0.6667, 0.1125], ["Ga", 0.8333, 0.1667, 0.1125], ["N", 0.1667, 0.6667, 0.1264], ["N", 0.3333, 1.0, 0.1264], ["N", 0.1667, 0.1667, 0.1264], ["N", 0.3333, 0.5, 0.1264], ["N", 0.5, 0.8333, 0.1264], ["N", 0.5, 0.3333, 0.1264], ["N", 0.6667, 0.6667, 0.1264], ["N", 0.8333, 1.0, 0.1264], ["N", 0.6667, 0.1667, 0.1264], ["N", 0.8333, 0.5, 0.1264], ["N", 0.0, 0.8333, 0.1264], ["N", 1.0, 0.3333, 0.1264], ["Ga", 0.1667, 0.6667, 0.1688], ["Ga", 0.3333, 1.0, 0.1688], ["Ga", 0.1667, 0.1667, 0.1688], ["Ga", 0.3333, 0.5, 0.1688], ["Ga", 0.5, 0.8333, 0.1688], ["Ga", 0.5, 0.3333, 0.1688], ["Ga", 0.6667, 0.6667, 0.1688], ["Ga", 0.8333, 1.0, 0.1688], ["Ga", 0.6667, 0.1667, 0.1688], ["Ga", 0.8333, 0.5, 0.1688], ["Ga", 0.0, 0.8333, 0.1688], ["Ga", 1.0, 0.3333, 0.1688], ["N", 0.0, 0.5, 0.1826], ["N", 0.1667, 0.8333, 0.1826], ["N", 0.0, 0.0, 0.1826], ["N", 0.1667, 0.3333, 0.1826], ["N", 0.3333, 0.6667, 0.1826], ["N", 0.3333, 0.1667, 0.1826], ["N", 0.5, 0.5, 0.1826], ["N", 0.6667, 0.8333, 0.1826], ["N", 0.5, 0.0, 0.1826], ["N", 0.6667, 0.3333, 0.1826], ["N", 0.8333, 0.6667, 0.1826], ["N", 0.8333, 0.1667, 0.1826], ["Ga", 0.0, 0.5, 0.225], ["Ga", 0.1667, 0.8333, 0.225], ["Ga", 0.0, 0.0, 0.225], ["Ga", 0.1667, 0.3333, 0.225], ["Ga", 0.3333, 0.6667, 0.225], ["Ga", 0.3333, 0.1667, 0.225], ["Ga", 0.5, 0.5, 0.225], ["Ga", 0.6667, 0.8333, 0.225], ["Ga", 0.5, 0.0, 0.225], ["Ga", 0.6667, 0.3333, 0.225], ["Ga", 0.8333, 0.6667, 0.225], ["Ga", 0.8333, 0.1667, 0.225], ["N", 0.1667, 0.6667, 0.2389], ["N", 0.3333, 1.0, 0.2389], ["N", 0.1667, 0.1667, 0.2389], ["N", 0.3333, 0.5, 0.2389], ["N", 0.5, 0.8333, 0.2389], ["N", 0.5, 0.3333, 0.2389], ["N", 0.6667, 0.6667, 0.2389], ["N", 0.8333, 1.0, 0.2389], ["N", 0.6667, 0.1667, 0.2389], ["N", 0.8333, 0.5, 0.2389], ["N", 0.0, 0.8333, 0.2389], ["N", 1.0, 0.3333, 0.2389], ["H", 0.3333, 1.0, 0.261], ["H", 0.1667, 0.1667, 0.261], ["H", 0.3333, 0.5, 0.261], ["H", 0.5, 0.8333, 0.261], ["H", 0.6667, 0.6667, 0.261], ["H", 0.6667, 0.1667, 0.261], ["H", 0.8333, 0.5, 0.261], ["H", 0.0, 0.8333, 0.261], ["H", 1.0, 0.3333, 0.261], ["O", 0.3734, 0.7008, 0.6501], ["O", 0.4611, 0.2494, 0.7454], ["O", 0.6676, 0.5105, 0.6945], ["Ta", 0.5358, 0.6833, 0.6729], ["O", 0.4027, 0.5265, 0.6986], ["Ta", 0.3455, 0.8424, 0.6712], ["O", 0.4005, 0.1257, 0.9063], ["O", 0.0265, 0.2779, 0.812], ["O", 0.4874, 0.0235, 0.9635], ["O", 0.5206, 0.5457, 0.9639], ["O", 0.0787, 0.2061, 0.6922], ["O", 0.5961, 0.453, 0.817], ["Ta", 0.4082, 0.3915, 0.7228], ["O", 0.6725, 0.2582, 0.8981], ["O", 0.0343, 0.0281, 0.6458], ["O", 0.7741, 0.7096, 0.8487], ["Ta", 0.4738, 0.8103, 0.8878], ["Ta", 0.4617, 0.0957, 0.731], ["O", 0.1367, 0.9539, 0.9152], ["O", 0.6814, 0.7616, 0.7052], ["O", 0.2439, 0.3711, 0.8522], ["O", 0.3942, 0.8562, 0.9169], ["O", 0.8584, 0.0971, 0.8635], ["O", 0.3198, 0.1528, 0.6451], ["O", 0.2099, 0.7505, 0.6992], ["O", 0.757, 0.2515, 0.8403], ["O", 0.6604, 0.4983, 0.905], ["O", 0.303, 0.3534, 0.7986], ["Ta", 0.1105, 0.6575, 0.861], ["O", 0.6581, 0.8257, 0.8714], ["O", 0.5083, 0.8428, 0.6936], ["O", 0.582, 0.0258, 0.7409], ["O", 0.3801, 0.0151, 0.693], ["O", 0.3222, 0.6273, 0.9608], ["Ta", 0.9646, 0.2822, 0.6754], ["O", 0.1192, 0.9628, 0.6983], ["O", 0.1545, 0.8197, 0.9586], ["O", 0.9982, 0.1835, 0.9167], ["O", 0.5084, 0.54, 0.647], ["O", 0.5353, 0.9823, 0.8645], ["Hf", 0.9449, 0.4643, 0.7467], ["O", 0.369, 0.2504, 0.6915], ["O", 0.8783, 0.4695, 0.7917], ["O", 0.7045, 0.0301, 0.91], ["O", 0.1909, 0.1881, 0.8909], ["O", 0.1161, 0.3596, 0.648], ["Ta", 0.3784, 0.5217, 0.9389], ["O", 0.3085, 0.6884, 0.871], ["Ta", 0.846, 0.9271, 0.85], ["O", 0.9319, 0.3959, 0.7032], ["Ta", 0.8957, 0.8833, 0.7784], ["O", 0.2905, 0.1178, 0.9619], ["O", 0.8739, 0.67, 0.9588], ["O", 0.2481, 0.3292, 0.7433], ["O", 0.0489, 0.0787, 0.7743], ["O", 0.509, 0.6658, 0.91], ["O", 0.6023, 0.2254, 0.7013], ["Hf", 0.8043, 0.5943, 0.812], ["O", 0.624, 0.3275, 0.9574], ["O", 0.9419, 0.4728, 0.6496], ["O", 0.2754, 0.9521, 0.7442], ["O", 0.5546, 0.535, 0.7435], ["Ta", 0.6586, 0.6477, 0.8836], ["O", 0.0324, 0.6587, 0.9029], ["O", 0.012, 0.4059, 0.8695], ["O", 0.8438, 0.7763, 0.9055], ["O", 0.4949, 0.0349, 0.6471], ["O", 0.9358, 0.6648, 0.7004], ["Ta", 0.1112, 0.8119, 0.7253], ["O", 0.918, 0.5708, 0.8456], ["Ta", 0.828, 0.5326, 0.6723], ["O", 0.8308, 0.1822, 0.6477], ["O", 0.9641, 0.8024, 0.8041], ["Ta", 0.4106, 0.3741, 0.8322], ["Hf", 0.1782, 0.1739, 0.9349], ["O", 0.7128, 0.8872, 0.9605], ["Ta", 0.9857, 0.7638, 0.9265], ["O", 0.2167, 0.8351, 0.6445], ["Hf", 0.2253, 0.0432, 0.8723], ["Ta", 0.8293, 0.0534, 0.9397], ["Ta", 0.6828, 0.9443, 0.7198], ["Ta", 0.7053, 0.1414, 0.8733], ["O", 0.2261, 0.451, 0.909], ["O", 0.8309, 0.1874, 0.9633], ["O", 0.1375, 0.5846, 0.827], ["Ta", 0.7452, 0.6297, 0.7316], ["O", 0.0314, 0.9823, 0.8555], ["O", 0.0819, 0.6614, 0.7493], ["O", 0.6627, 0.8215, 0.647], ["O", 0.8142, 0.9356, 0.8112], ["O", 0.7679, 0.922, 0.7525], ["O", 0.9975, 0.0351, 0.9592], ["Hf", 0.3316, 0.9733, 0.9385], ["Ta", 0.1171, 0.3213, 0.8821], ["O", 0.5052, 0.5173, 0.8623], ["O", 0.3619, 0.1957, 0.845], ["Ta", 0.1244, 0.2717, 0.7789], ["O", 0.9427, 0.8146, 0.7411], ["O", 0.3979, 0.3481, 0.9256], ["Ta", 0.4972, 0.1943, 0.6679], ["O", 0.8327, 0.6531, 0.6453], ["O", 0.7495, 0.6792, 0.7752], ["O", 0.6488, 0.3438, 0.6474], ["O", 0.8132, 0.0962, 0.701], ["Hf", 0.949, 0.399, 0.8249], ["O", 0.7772, 0.4883, 0.7425], ["Ta", 0.1619, 0.1123, 0.6753], ["O", 0.0296, 0.3517, 0.7592], ["O", 0.2167, 0.3416, 0.9612], ["O", 0.1872, 0.8498, 0.8584], ["Ta", 0.5566, 0.3156, 0.9204]]}, "structure_after_r2scan": {"lattice_angstrom": [[9.567, 5.524, 0.0], [-9.567, 5.524, 0.0], [0.0, 0.0, 46.164]], "sites_fractional": [["Ga", 0.992, 0.4976, 0.6094], ["Ga", 0.1692, 0.8328, 0.6064], ["Ga", 0.0005, 0.002, 0.6072], ["Ga", 0.1577, 0.335, 0.6105], ["Ga", 0.334, 0.6664, 0.6088], ["Ga", 0.3279, 0.1648, 0.6051], ["Ga", 0.4993, 0.5028, 0.6078], ["Ga", 0.6664, 0.833, 0.6083], ["Ga", 0.499, 0.0034, 0.6065], ["Ga", 0.6652, 0.3358, 0.6059], ["Ga", 0.8307, 0.6686, 0.6053], ["Ga", 0.8314, 0.1677, 0.609], ["N", 0.1637, 0.6608, 0.5947], ["N", 0.3326, 0.0008, 0.5921], ["N", 0.1644, 0.1725, 0.5939], ["N", 0.3281, 0.498, 0.5951], ["N", 0.4989, 0.8353, 0.5944], ["N", 0.4969, 0.3343, 0.5938], ["N", 0.6648, 0.6681, 0.5926], ["N", 0.8326, 0.0011, 0.5947], ["N", 0.6666, 0.169, 0.5938], ["N", 0.8302, 0.5011, 0.5928], ["N", 0.002, 0.8349, 0.594], ["N", 0.9948, 0.3345, 0.5942], ["Ga", 0.1661, 0.6648, 0.5521], ["Ga", 0.3335, 1.0, 0.5507], ["Ga", 0.1662, 0.1685, 0.5517], ["Ga", 0.3317, 0.4991, 0.5524], ["Ga", 0.4998, 0.8333, 0.5519], ["Ga", 0.4998, 0.3341, 0.5514], ["Ga", 0.6661, 0.6669, 0.5511], ["Ga", 0.8329, 0.0002, 0.5521], ["Ga", 0.6673, 0.1669, 0.5515], ["Ga", 0.8337, 0.5, 0.5511], ["Ga", 0.0007, 0.8339, 0.5515], ["Ga", 0.9996, 0.3337, 0.5522], ["N", 0.0, 0.5, 0.5377], ["N", 0.1667, 0.8333, 0.5377], ["N", 0.0, 0.0, 0.5377], ["N", 0.1667, 0.3333, 0.5377], ["N", 0.3333, 0.6667, 0.5377], ["N", 0.3333, 0.1667, 0.5377], ["N", 0.5, 0.5, 0.5377], ["N", 0.6667, 0.8333, 0.5377], ["N", 0.5, 0.0, 0.5377], ["N", 0.6667, 0.3333, 0.5377], ["N", 0.8333, 0.6667, 0.5377], ["N", 0.8333, 0.1667, 0.5377], ["Ga", 0.0, 0.5, 0.4953], ["Ga", 0.1667, 0.8333, 0.4953], ["Ga", 0.0, 0.0, 0.4953], ["Ga", 0.1667, 0.3333, 0.4953], ["Ga", 0.3333, 0.6667, 0.4953], ["Ga", 0.3333, 0.1667, 0.4953], ["Ga", 0.5, 0.5, 0.4953], ["Ga", 0.6667, 0.8333, 0.4953], ["Ga", 0.5, 0.0, 0.4953], ["Ga", 0.6667, 0.3333, 0.4953], ["Ga", 0.8333, 0.6667, 0.4953], ["Ga", 0.8333, 0.1667, 0.4953], ["N", 0.1667, 0.6667, 0.4814], ["N", 0.3333, 1.0, 0.4814], ["N", 0.1667, 0.1667, 0.4814], ["N", 0.3333, 0.5, 0.4814], ["N", 0.5, 0.8333, 0.4814], ["N", 0.5, 0.3333, 0.4814], ["N", 0.6667, 0.6667, 0.4814], ["N", 0.8333, 1.0, 0.4814], ["N", 0.6667, 0.1667, 0.4814], ["N", 0.8333, 0.5, 0.4814], ["N", 0.0, 0.8333, 0.4814], ["N", 1.0, 0.3333, 0.4814], ["Ga", 0.1667, 0.6667, 0.439], ["Ga", 0.3333, 1.0, 0.439], ["Ga", 0.1667, 0.1667, 0.439], ["Ga", 0.3333, 0.5, 0.439], ["Ga", 0.5, 0.8333, 0.439], ["Ga", 0.5, 0.3333, 0.439], ["Ga", 0.6667, 0.6667, 0.439], ["Ga", 0.8333, 1.0, 0.439], ["Ga", 0.6667, 0.1667, 0.439], ["Ga", 0.8333, 0.5, 0.439], ["Ga", 0.0, 0.8333, 0.439], ["Ga", 1.0, 0.3333, 0.439], ["N", 0.0, 0.5, 0.4251], ["N", 0.1667, 0.8333, 0.4251], ["N", 0.0, 0.0, 0.4251], ["N", 0.1667, 0.3333, 0.4251], ["N", 0.3333, 0.6667, 0.4251], ["N", 0.3333, 0.1667, 0.4251], ["N", 0.5, 0.5, 0.4251], ["N", 0.6667, 0.8333, 0.4251], ["N", 0.5, 0.0, 0.4251], ["N", 0.6667, 0.3333, 0.4251], ["N", 0.8333, 0.6667, 0.4251], ["N", 0.8333, 0.1667, 0.4251], ["Ga", 0.0, 0.5, 0.3827], ["Ga", 0.1667, 0.8333, 0.3827], ["Ga", 0.0, 0.0, 0.3827], ["Ga", 0.1667, 0.3333, 0.3827], ["Ga", 0.3333, 0.6667, 0.3827], ["Ga", 0.3333, 0.1667, 0.3827], ["Ga", 0.5, 0.5, 0.3827], ["Ga", 0.6667, 0.8333, 0.3827], ["Ga", 0.5, 0.0, 0.3827], ["Ga", 0.6667, 0.3333, 0.3827], ["Ga", 0.8333, 0.6667, 0.3827], ["Ga", 0.8333, 0.1667, 0.3827], ["N", 0.1667, 0.6667, 0.3689], ["N", 0.3333, 1.0, 0.3689], ["N", 0.1667, 0.1667, 0.3689], ["N", 0.3333, 0.5, 0.3689], ["N", 0.5, 0.8333, 0.3689], ["N", 0.5, 0.3333, 0.3689], ["N", 0.6667, 0.6667, 0.3689], ["N", 0.8333, 1.0, 0.3689], ["N", 0.6667, 0.1667, 0.3689], ["N", 0.8333, 0.5, 0.3689], ["N", 0.0, 0.8333, 0.3689], ["N", 1.0, 0.3333, 0.3689], ["H", 0.3333, 1.0, 0.3468], ["H", 0.1667, 0.1667, 0.3468], ["H", 0.3333, 0.5, 0.3468], ["H", 0.5, 0.8333, 0.3468], ["H", 0.6667, 0.6667, 0.3468], ["H", 0.6667, 0.1667, 0.3468], ["H", 0.8333, 0.5, 0.3468], ["H", 0.0, 0.8333, 0.3468], ["H", 1.0, 0.3333, 0.3468], ["Ga", 0.0009, 0.4987, 0.0057], ["Ga", 0.1654, 0.8308, 0.9989], ["Ga", 0.0011, 0.0017, 0.9995], ["Ga", 0.1773, 0.3334, 0.9999], ["Ga", 0.3371, 0.6622, 0.9993], ["Ga", 0.3308, 0.1582, 0.0004], ["Ga", 0.5065, 0.5021, 0.0021], ["Ga", 0.6735, 0.8353, 0.9988], ["Ga", 0.5016, 0.9983, 0.0016], ["Ga", 0.6605, 0.3264, 0.9974], ["Ga", 0.8379, 0.6669, 0.9974], ["Ga", 0.8333, 0.1669, 0.0023], ["N", 0.1696, 0.6654, 0.0133], ["N", 0.3311, 0.9931, 0.0151], ["N", 0.1676, 0.1645, 0.0145], ["N", 0.3375, 0.4994, 0.0153], ["N", 0.503, 0.8295, 0.0131], ["N", 0.4986, 0.3289, 0.0134], ["N", 0.6764, 0.6704, 0.0137], ["N", 0.8368, 0.0022, 0.0149], ["N", 0.6678, 0.1687, 0.0144], ["N", 0.8302, 0.4947, 0.0124], ["N", 0.0012, 0.8338, 0.013], ["N", 0.0072, 0.3343, 0.0134], ["Ga", 0.1691, 0.6687, 0.0564], ["Ga", 0.3326, 0.9991, 0.0564], ["Ga", 0.1666, 0.1659, 0.0562], ["Ga", 0.3337, 0.4999, 0.0566], ["Ga", 0.5009, 0.8326, 0.0556], ["Ga", 0.4994, 0.3321, 0.0558], ["Ga", 0.6688, 0.6684, 0.0558], ["Ga", 0.8338, 0.9994, 0.0564], ["Ga", 0.6662, 0.1674, 0.0563], ["Ga", 0.8306, 0.4993, 0.0559], ["Ga", 0.0001, 0.8338, 0.0554], ["Ga", 0.0016, 0.3323, 0.0567], ["N", 0.0, 0.5, 0.0701], ["N", 0.1667, 0.8333, 0.0701], ["N", 0.0, 0.0, 0.0701], ["N", 0.1667, 0.3333, 0.0701], ["N", 0.3333, 0.6667, 0.0701], ["N", 0.3333, 0.1667, 0.0701], ["N", 0.5, 0.5, 0.0701], ["N", 0.6667, 0.8333, 0.0701], ["N", 0.5, 0.0, 0.0701], ["N", 0.6667, 0.3333, 0.0701], ["N", 0.8333, 0.6667, 0.0701], ["N", 0.8333, 0.1667, 0.0701], ["Ga", 0.0, 0.5, 0.1125], ["Ga", 0.1667, 0.8333, 0.1125], ["Ga", 0.0, 0.0, 0.1125], ["Ga", 0.1667, 0.3333, 0.1125], ["Ga", 0.3333, 0.6667, 0.1125], ["Ga", 0.3333, 0.1667, 0.1125], ["Ga", 0.5, 0.5, 0.1125], ["Ga", 0.6667, 0.8333, 0.1125], ["Ga", 0.5, 0.0, 0.1125], ["Ga", 0.6667, 0.3333, 0.1125], ["Ga", 0.8333, 0.6667, 0.1125], ["Ga", 0.8333, 0.1667, 0.1125], ["N", 0.1667, 0.6667, 0.1264], ["N", 0.3333, 1.0, 0.1264], ["N", 0.1667, 0.1667, 0.1264], ["N", 0.3333, 0.5, 0.1264], ["N", 0.5, 0.8333, 0.1264], ["N", 0.5, 0.3333, 0.1264], ["N", 0.6667, 0.6667, 0.1264], ["N", 0.8333, 1.0, 0.1264], ["N", 0.6667, 0.1667, 0.1264], ["N", 0.8333, 0.5, 0.1264], ["N", 0.0, 0.8333, 0.1264], ["N", 1.0, 0.3333, 0.1264], ["Ga", 0.1667, 0.6667, 0.1688], ["Ga", 0.3333, 1.0, 0.1688], ["Ga", 0.1667, 0.1667, 0.1688], ["Ga", 0.3333, 0.5, 0.1688], ["Ga", 0.5, 0.8333, 0.1688], ["Ga", 0.5, 0.3333, 0.1688], ["Ga", 0.6667, 0.6667, 0.1688], ["Ga", 0.8333, 1.0, 0.1688], ["Ga", 0.6667, 0.1667, 0.1688], ["Ga", 0.8333, 0.5, 0.1688], ["Ga", 0.0, 0.8333, 0.1688], ["Ga", 1.0, 0.3333, 0.1688], ["N", 0.0, 0.5, 0.1826], ["N", 0.1667, 0.8333, 0.1826], ["N", 0.0, 0.0, 0.1826], ["N", 0.1667, 0.3333, 0.1826], ["N", 0.3333, 0.6667, 0.1826], ["N", 0.3333, 0.1667, 0.1826], ["N", 0.5, 0.5, 0.1826], ["N", 0.6667, 0.8333, 0.1826], ["N", 0.5, 0.0, 0.1826], ["N", 0.6667, 0.3333, 0.1826], ["N", 0.8333, 0.6667, 0.1826], ["N", 0.8333, 0.1667, 0.1826], ["Ga", 0.0, 0.5, 0.225], ["Ga", 0.1667, 0.8333, 0.225], ["Ga", 0.0, 0.0, 0.225], ["Ga", 0.1667, 0.3333, 0.225], ["Ga", 0.3333, 0.6667, 0.225], ["Ga", 0.3333, 0.1667, 0.225], ["Ga", 0.5, 0.5, 0.225], ["Ga", 0.6667, 0.8333, 0.225], ["Ga", 0.5, 0.0, 0.225], ["Ga", 0.6667, 0.3333, 0.225], ["Ga", 0.8333, 0.6667, 0.225], ["Ga", 0.8333, 0.1667, 0.225], ["N", 0.1667, 0.6667, 0.2389], ["N", 0.3333, 1.0, 0.2389], ["N", 0.1667, 0.1667, 0.2389], ["N", 0.3333, 0.5, 0.2389], ["N", 0.5, 0.8333, 0.2389], ["N", 0.5, 0.3333, 0.2389], ["N", 0.6667, 0.6667, 0.2389], ["N", 0.8333, 1.0, 0.2389], ["N", 0.6667, 0.1667, 0.2389], ["N", 0.8333, 0.5, 0.2389], ["N", 0.0, 0.8333, 0.2389], ["N", 1.0, 0.3333, 0.2389], ["H", 0.3333, 1.0, 0.261], ["H", 0.1667, 0.1667, 0.261], ["H", 0.3333, 0.5, 0.261], ["H", 0.5, 0.8333, 0.261], ["H", 0.6667, 0.6667, 0.261], ["H", 0.6667, 0.1667, 0.261], ["H", 0.8333, 0.5, 0.261], ["H", 0.0, 0.8333, 0.261], ["H", 1.0, 0.3333, 0.261], ["O", 0.3692, 0.6877, 0.6496], ["O", 0.46, 0.2303, 0.7459], ["O", 0.6602, 0.4911, 0.6951], ["Ta", 0.532, 0.67, 0.6727], ["O", 0.4038, 0.5109, 0.6989], ["Ta", 0.3437, 0.8304, 0.6707], ["O", 0.4028, 0.113, 0.9066], ["O", 0.0381, 0.2579, 0.8142], ["O", 0.4896, 0.0084, 0.9633], ["O", 0.5268, 0.5354, 0.9636], ["O", 0.0848, 0.1827, 0.6954], ["O", 0.6036, 0.435, 0.8172], ["Ta", 0.4105, 0.3772, 0.7231], ["O", 0.675, 0.2442, 0.8979], ["O", 0.0337, 0.019, 0.6462], ["O", 0.7794, 0.6946, 0.8491], ["Ta", 0.4786, 0.7968, 0.8874], ["Ta", 0.461, 0.0774, 0.7315], ["O", 0.1403, 0.9411, 0.9152], ["O", 0.6763, 0.743, 0.7048], ["O", 0.2573, 0.3603, 0.8522], ["O", 0.3965, 0.8427, 0.9161], ["O", 0.866, 0.0823, 0.8638], ["O", 0.3229, 0.1428, 0.6451], ["O", 0.2059, 0.7333, 0.6978], ["O", 0.7701, 0.2391, 0.8405], ["O", 0.6683, 0.4877, 0.9061], ["O", 0.3085, 0.3264, 0.799], ["Ta", 0.115, 0.6387, 0.8608], ["O", 0.6626, 0.811, 0.8711], ["O", 0.5033, 0.8253, 0.694], ["O", 0.5823, 0.0078, 0.741], ["O", 0.3818, 0.0018, 0.693], ["O", 0.3286, 0.619, 0.9605], ["Ta", 0.9647, 0.2484, 0.6781], ["O", 0.1188, 0.9392, 0.6969], ["O", 0.1584, 0.8094, 0.9589], ["O", 0.0068, 0.1752, 0.9167], ["O", 0.506, 0.5277, 0.6467], ["O", 0.5427, 0.9696, 0.8641], ["Hf", 0.9473, 0.4431, 0.747], ["O", 0.3696, 0.233, 0.6923], ["O", 0.8823, 0.4529, 0.7916], ["O", 0.713, 0.0205, 0.9098], ["O", 0.1949, 0.1728, 0.8902], ["O", 0.1137, 0.3324, 0.6497], ["Ta", 0.3824, 0.51, 0.9391], ["O", 0.3154, 0.6732, 0.8704], ["Ta", 0.8526, 0.9117, 0.8502], ["O", 0.9468, 0.3699, 0.7042], ["Ta", 0.896, 0.8641, 0.7787], ["O", 0.2943, 0.1068, 0.962], ["O", 0.8774, 0.6614, 0.9591], ["O", 0.2524, 0.3195, 0.7443], ["O", 0.0497, 0.0594, 0.7738], ["O", 0.5128, 0.6526, 0.9097], ["O", 0.6034, 0.2092, 0.7017], ["Hf", 0.8105, 0.5776, 0.8124], ["O", 0.6276, 0.3159, 0.9576], ["O", 0.9408, 0.4866, 0.6481], ["O", 0.2731, 0.9318, 0.7435], ["O", 0.5569, 0.5173, 0.7441], ["Ta", 0.6634, 0.6341, 0.8839], ["O", 0.0351, 0.6437, 0.9034], ["O", 0.0264, 0.4, 0.8685], ["O", 0.8503, 0.7667, 0.9052], ["O", 0.4975, 0.0254, 0.647], ["O", 0.9278, 0.6478, 0.6999], ["Ta", 0.1096, 0.7927, 0.7248], ["O", 0.923, 0.5536, 0.8456], ["Ta", 0.8199, 0.5298, 0.6696], ["O", 0.8306, 0.177, 0.6486], ["O", 0.9688, 0.7863, 0.804], ["Ta", 0.4188, 0.3549, 0.8325], ["Hf", 0.1859, 0.1641, 0.9343], ["O", 0.7197, 0.8807, 0.9607], ["Ta", 0.9899, 0.7508, 0.9264], ["O", 0.2186, 0.8306, 0.6441], ["Hf", 0.2306, 0.0261, 0.8723], ["Ta", 0.8381, 0.0464, 0.9398], ["Ta", 0.6787, 0.921, 0.7204], ["Ta", 0.7122, 0.1279, 0.8734], ["O", 0.2335, 0.4364, 0.9085], ["O", 0.8371, 0.1807, 0.9627], ["O", 0.1432, 0.5743, 0.8257], ["Ta", 0.7477, 0.6092, 0.7315], ["O", 0.0382, 0.9668, 0.8552], ["O", 0.0821, 0.6397, 0.7481], ["O", 0.6574, 0.8119, 0.6473], ["O", 0.8184, 0.9198, 0.8114], ["O", 0.7623, 0.8962, 0.7528], ["O", 0.0037, 0.0286, 0.9594], ["Hf", 0.3356, 0.9601, 0.9384], ["Ta", 0.1256, 0.3081, 0.8812], ["O", 0.5153, 0.4986, 0.8627], ["O", 0.3716, 0.1783, 0.8457], ["Ta", 0.1296, 0.2517, 0.7799], ["O", 0.9429, 0.7958, 0.741], ["O", 0.4025, 0.3364, 0.9255], ["Ta", 0.5008, 0.1833, 0.6684], ["O", 0.8193, 0.6568, 0.6451], ["O", 0.7533, 0.6597, 0.7755], ["O", 0.6482, 0.3368, 0.6472], ["O", 0.8141, 0.0689, 0.7009], ["Hf", 0.96, 0.3835, 0.8237], ["O", 0.7802, 0.4684, 0.7419], ["Ta", 0.1649, 0.0938, 0.6754], ["O", 0.0319, 0.336, 0.7625], ["O", 0.2235, 0.3334, 0.9613], ["O", 0.192, 0.832, 0.8594], ["Ta", 0.5623, 0.3036, 0.9205]]}, "definitions": "The barrier for holes is the channel's valence edge less the insulator's, and that for electrons is the insulator's conduction edge less the channel's. By our own rule, the glass's valence edge passes over one filled level for every 20 anions, which in oxides usually puts it 0.2 to 0.7 eV under the highest, and with nitrogen can put it further. Its conduction edge passes over up to as many empty levels that are spread over fewer than ten atoms.", "run_times": ["r²SCAN and HSE06 on the channel's crystal (4 atoms): 11 s on 16 vCPUs (Intel Xeon).", "melt, quench and vibrations of the glass with PET-MAD, 6 runs (102 atoms): 1,448 to 2,273 s each on 4 vCPUs (AMD EPYC).", "r²SCAN relaxation of the glass in the DFT code, 6 runs (102 atoms): 154 to 651 s each on 16 vCPUs (AMD EPYC, Intel Xeon).", "levels of the glass in the DFT code, once with HSE06 and twice with dielectric-dependent PBE0, 6 runs (102 atoms): 283 to 591 s each on 16 vCPUs (AMD EPYC, Intel Xeon).", "melt and quench of the insulator on the channel with PET-MAD, 10 runs (279 atoms): 979 to 2,187 s each on 16 vCPUs (AMD EPYC, Intel Xeon).", "r²SCAN relaxation of the stack in the DFT code, 10 runs (369 atoms): 374 to 699 s each on 16 vCPUs (AMD EPYC)."]}